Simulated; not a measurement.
{"formula": "Ag4Zn3Al2", "space_group": "P-1", "property": "relaxed structure and formation energy", "method": {"name": "r²SCAN", "program": "dft", "known_error": "On alloys and other crystals with few anions or none in our tests, it missed measured formation enthalpies by 0.05 eV per atom and volumes by 1.5% on average. Its competing phases and elements may have used one too. Put on one zero, their energies agreed within 0.13 meV per atom in nine of ten, but about one magnetic run in fifty ended in another state."}, "notes": ["A learned potential took the relaxation's first steps, and DFT finished it. No distortion of lower symmetry was looked for, except any that an order of spins or orbitals brings, so the crystal may be unstable against one.", "The hull is built from a list of measured and predicted phases of these elements, in the same method. Most of those were relaxed by a learned potential and then loosely by DFT, which in a few left the potential's cell as it was.", "In our tests the cohesive energies of 22 transition metals missed by 0.4 eV per atom on average, and a compound carries its elements' errors in proportion.", "The states at the Fermi level are averaged over about 0.1 eV.", "A label such as Ag1 counts that element's sites, in the structure's order.", "The formation energy is relative to fcc Ag, hcp Zn and fcc Al.", "Our list of phases has no other structure of this formula, so none was compared."], "values": {"formation_energy_eV_per_atom": -0.036, "energy_above_hull_meV_per_atom": 12, "cohesive_energy_eV_per_atom": 2.6, "band_gap_eV": 0.0, "states_at_fermi_level_per_eV_per_atom": 0.21, "unenhanced_sommerfeld_coefficient_mJ_per_K2_per_mol_of_atoms": 0.49, "density_g_per_cm3": 8.02, "volume_Å3_per_atom": 15.69, "magnetic_order": "none", "dimensions_of_bonding": 3, "is_polar": false, "nearest_neighbours_Å": {"Zn–Zn": 2.71, "Ag–Al": 2.73}, "neighbours": {"Ag1": "4 Al at 2.73 to 2.91 Å, 5 Zn at 2.74 to 2.94 Å and 3 Ag (1 at 2.85, 1 at 2.86 and 1 at 2.90 Å) [anticuboctahedron]", "Ag2": "2 Al at 2.74 Å, 5 Zn at 2.75 to 2.86 Å and 5 Ag at 2.81 to 2.90 Å [cuboctahedron]", "Zn1": "2 Zn at 2.76 Å, 8 Ag (2 at 2.77, 2 at 2.79 and 4 at 2.86 Å) and 2 Al at 2.78 Å [cuboctahedron]", "Zn2": "2 Zn at 2.71 and 2.76 Å, 6 Ag at 2.74 to 2.94 Å and 4 Al at 2.77 to 2.91 Å [anticuboctahedron]", "Al": "6 Ag at 2.73 to 2.91 Å, 5 Zn at 2.77 to 2.91 Å and 1 Al at 2.82 Å [anticuboctahedron]"}, "lowest_mixture_of_other_formulas": [{"formula": "AgZn2", "space_group": "Fd-3m", "share_of_atoms": 0.5, "formation_energy_eV_per_atom": -0.048, "structure_is_by_analogy": true}, {"formula": "AgAl", "space_group": "Pmmn", "share_of_atoms": 0.389, "formation_energy_eV_per_atom": -0.043, "structure_is_from": "Alexandria"}, {"formula": "Ag3Al", "space_group": "R3", "share_of_atoms": 0.111, "formation_energy_eV_per_atom": -0.064, "structure_is_from": "the Materials Project"}], "energy_above_that_mixture_meV_per_atom": 12}, "structure": {"cell": {"a": 4.895, "b": 4.937, "c": 6.978, "alpha": 82.3, "beta": 75.71, "gamma": 59.78}, "sites": [["Ag", "2i", 0.1369, 0.3072, 0.6588], ["Ag", "2i", 0.3396, 0.3295, 0.0039], ["Zn", "1a", 0, 0, 0], ["Zn", "2i", 0.208, 0.0049, 0.3327], ["Al", "2i", 0.4447, 0.6577, 0.6716]], "relaxed_in": "r²SCAN", "before_relaxation": {"source": "a calculated one from the Alexandria database", "space_group": "P-1", "cell": {"a": 4.942, "b": 4.995, "c": 7.049, "alpha": 82.86, "beta": 74.93, "gamma": 60.74}, "sites": [["Ag", "2i", 0.1368, 0.3088, 0.6571], ["Ag", "2i", 0.3401, 0.3285, 0.0018], ["Zn", "1a", 0, 0, 0], ["Zn", "2i", 0.2082, 0.0049, 0.3326], ["Al", "2i", 0.4435, 0.6598, 0.6727]]}}, "notes_on_the_results": {"notes": ["The relaxed crystal is itself among the listed phases, one from Alexandria.", "No lower state came from starting with parallel spins."]}, "run_times": {"relaxation_and_ground_state": ["The learned potential PET-MAD, first guess at the structure, which DFT may not use (9 atoms): 13 s on 4 vCPUs (AMD EPYC).", "r²SCAN single point, 2 runs (9 atoms): 15 s (245 k-points, light settings) and 17 s (75 k-points, spin-polarised) on 4 vCPUs (AMD EPYC).", "r²SCAN single point, 3 runs (9 atoms): from 10 s (245 k-points, spin-polarised, light settings) to 19 s (700 k-points) on 16 vCPUs (AMD EPYC), summing to 44 s.", "r²SCAN relaxation, 2 runs (9 atoms, 5 steps): 22 s (320 k-points) and 36 s (700 k-points) on 16 vCPUs (AMD EPYC).", "r²SCAN single point with band energies (9 atoms, 320 k-points, bands at 868 k-points): 27 s on 16 vCPUs (AMD EPYC).", "Together these used 37 vCPU-minutes."]}}